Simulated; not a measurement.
{"series": "A radical breaks one of a surface atom's bonds (the etchant: H; the surface: Si₀.₅Ge₀.₅(100)-(2×1), with one F on each dimer atom; the site: 2; the atom's end groups: F; the atom's bonds to the solid: 3; the atom that the radical attacks: the reacting one; the kind of bond: one to the solid)", "what_changes": "the bond", "about": "These values are gathered from the members' own records, and the series may have further members that aren't given here. A pair of members is compared in the methods that have both. The methods disagree on it if two put it in opposite orders, each by more than any stated margin, and it's otherwise too close to tell if one is within that margin. Signs are counted likewise. A percentage is null where the mean size is within the margin. Agreement between methods doesn't show that they're right.", "quantities": [{"quantity": "the largest rise on the whole way from the reactants to the products, any desorption included, in eV", "methods_and_checks": ["Plane-wave PAW DFT on slabs in VASP 6.6.1, with no zero-point terms. A learned potential proposed the structures, r²SCAN+rVV10 converged them, and any other method is a single point on those. For five abstractions of H from silanes and germane by H or Br atoms in the gas, whose measured activation energies are 0.03 to 0.22 eV, r²SCAN+rVV10 and HSE06-D3(BJ) gave no barrier, and CCSD(T) on r²SCAN+rVV10's paths was 67% too low, so all missed our mark. The highest step of one atom's removal didn't predict the measured activation energies of eight whole etches of Si and SiO₂, and missed our mark. Three of those, all by halogens or their atoms, had a stage for which no path to a stable product was found, and the other five were off by 0.8 eV on average (about 80%). These checks, and any counts of repeated searches, are from calculations in our DFT code, another code. The quickest 26 of 28 steps that were searched afresh in both codes had the same sort of outcome, though in one a search found only a part of the path. Their r²SCAN+rVV10 barriers and other energies differed by a mean 0.018 eV (under 2%), and by at most 0.05 eV but for two reaction energies (0.13 and 0.28 eV), whose searches probably found different products. The other 2 weren't compared. RPBE has no dispersion term, so can put a state that dispersion binds, as it does a large adsorbed molecule, far too high. The methods' agreement is therefore also counted without it. A value “on a cluster” is a hybrid's on the slab, corrected to the named method on a cluster that is cut from it, and so isn't independent of that hybrid's."], "members": [{"member": "to *Ge (a back bond)", "note": "No saddle was found. Its own record lists a doubt. A search for the etchant's first reaction there has a record of its own. Its path was found by leading the etchant in along one line, and a free one may react elsewhere first.", "r²SCAN+rVV10": 0.0}, {"member": "to *Si (a back bond)", "note": "No saddle was found. Its own record lists a doubt. A search for the etchant's first reaction there has a record of its own. Its path was found by leading the etchant in along one line, and a free one may react elsewhere first.", "r²SCAN+rVV10": 0.0}]}, {"quantity": "the reaction energy, in eV", "methods_and_checks": ["Plane-wave PAW DFT on slabs in VASP 6.6.1, with no zero-point terms. A learned potential proposed the structures, r²SCAN+rVV10 converged them, and any other method is a single point on those. For five abstractions of H from silanes and germane by H or Br atoms in the gas, whose measured activation energies are 0.03 to 0.22 eV, r²SCAN+rVV10 and HSE06-D3(BJ) gave no barrier, and CCSD(T) on r²SCAN+rVV10's paths was 67% too low, so all missed our mark. The highest step of one atom's removal didn't predict the measured activation energies of eight whole etches of Si and SiO₂, and missed our mark. Three of those, all by halogens or their atoms, had a stage for which no path to a stable product was found, and the other five were off by 0.8 eV on average (about 80%). These checks, and any counts of repeated searches, are from calculations in our DFT code, another code. The quickest 26 of 28 steps that were searched afresh in both codes had the same sort of outcome, though in one a search found only a part of the path. Their r²SCAN+rVV10 barriers and other energies differed by a mean 0.018 eV (under 2%), and by at most 0.05 eV but for two reaction energies (0.13 and 0.28 eV), whose searches probably found different products. The other 2 weren't compared. RPBE has no dispersion term, so can put a state that dispersion binds, as it does a large adsorbed molecule, far too high. The methods' agreement is therefore also counted without it. A value “on a cluster” is a hybrid's on the slab, corrected to the named method on a cluster that is cut from it, and so isn't independent of that hybrid's."], "members": [{"member": "to *Ge (a back bond)", "note": "Its own record lists a doubt. A search for the etchant's first reaction there has a record of its own.", "r²SCAN+rVV10": -1.29, "HSE06-D3(BJ)": -1.13, "rev-vdW-DF2": -1.38, "RPBE": -1.1, "ωB97M-V on a cluster": -1.25}, {"member": "to *Si (a back bond)", "note": "Its own record lists a doubt. A search for the etchant's first reaction there has a record of its own. It's to the lowest product found. The path's own is -1.16 eV in r²SCAN+rVV10.", "r²SCAN+rVV10": -1.22, "HSE06-D3(BJ)": -1.1, "rev-vdW-DF2": -1.33, "RPBE": -1.08}], "agreement": {"margin": 0.03, "all methods but RPBE and ωB97M-V on a cluster": {"on_each_member's_sign": {"agree": 2, "disagree": 0}, "on_each_pair's_order": {"agree": 0, "disagree": 0, "too_close_to_tell": 1}}, "all methods": {"on_each_member's_sign": {"agree": 2, "disagree": 0}, "on_each_pair's_order": {"agree": 0, "disagree": 0, "too_close_to_tell": 1}}, "HSE06-D3(BJ) against r²SCAN+rVV10": {"on_each_member's_sign": {"agree": 2, "disagree": 0}, "on_each_pair's_order": {"agree": 0, "disagree": 0, "too_close_to_tell": 1}, "mean_difference": 0.14, "mean_absolute_difference_as_percent_of_the_mean_size": 11.2, "mean_absolute_difference_in_changes_between_members_as_percent_of_their_mean_size": 57.1}, "rev-vdW-DF2 against r²SCAN+rVV10": {"on_each_member's_sign": {"agree": 2, "disagree": 0}, "on_each_pair's_order": {"agree": 1, "disagree": 0}, "mean_difference": -0.1, "mean_absolute_difference_as_percent_of_the_mean_size": 8.0, "mean_absolute_difference_in_changes_between_members_as_percent_of_their_mean_size": 28.6}, "RPBE against r²SCAN+rVV10": {"on_each_member's_sign": {"agree": 2, "disagree": 0}, "on_each_pair's_order": {"agree": 0, "disagree": 0, "too_close_to_tell": 1}, "mean_difference": 0.165, "mean_absolute_difference_as_percent_of_the_mean_size": 13.1, "mean_absolute_difference_in_changes_between_members_as_percent_of_their_mean_size": 71.4}}}]}